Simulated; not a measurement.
{"formula": "Ni6AlB2", "space_group": "Immm", "property": "plasma frequency and Fermi velocity", "method": {"name": "r²SCAN", "program": "The DFT code and BoltzTraP2 26.3.1", "known_error": "In our tests on 28 metals, its plasma frequencies missed the measured ones by 13% in the median and were mostly too high, most of all in the magnets Fe and FeSn, at 1.7 and 2.6 times the measured."}, "notes": ["BoltzTraP2 interpolated the bands from 512 irreducible k-points. The sums over the Fermi surface are at 300 K, without spin–orbit coupling. The plasma frequency is Drude's, unscreened. All electrons are taken to have one mean free path λ, which isn't calculated. Correlations that make electrons heavier are left out."], "values": {"plasma_frequency_eV": 2.71, "rms_fermi_velocity_1e5_m_per_s": 2.61, "resistivity_times_mean_free_path_1e-16_ohm_m2": 18.8, "lowest_plasma_frequency_eV": 2.27, "highest_plasma_frequency_eV": 2.94, "resistivity_times_mean_free_path_along_best_axis_1e-16_ohm_m2": 16.6, "resistivity_times_mean_free_path_along_worst_axis_1e-16_ohm_m2": 25.0}, "structure": {"cell": {"a": 6.648, "b": 6.849, "c": 7.544}, "sites": [["Ni", "8l", 0, 0.2095, 0.2418], ["Ni", "8m", 0.3059, 0, 0.3232], ["Ni", "8n", 0.295, 0.191, 0], ["Al", "2a", 0, 0, 0], ["Al", "2c", 0.5, 0.5, 0], ["B", "4g", 0, 0.3487, 0], ["B", "4j", 0.5, 0, 0.1197]], "relaxed_in": "r²SCAN", "starting_structure": "a calculated one from the Alexandria database"}, "ground_state": {"method": "r²SCAN", "program": "dft", "energy_above_hull_meV_per_atom": 68, "magnetic_order": "none"}, "notes_on_the_results": {"notes": ["The plasma frequency is 2.94 eV along a, 2.86 along b and 2.27 along c, with a root mean square of 2.71. On their own k-mesh, these sums have 0.39 states per eV and atom at the Fermi level.", "The resistivity times λ is 16.6 × 10⁻¹⁶ Ω m² along b, 16.7 along a and 25.0 along c, with a harmonic mean of 18.8."]}, "run_times": {"this_property": ["r²SCAN single point with band energies, 5 runs (18 atoms, 256 k-points): from 12 s (bands at 77 k-points) to 37 s (bands at 512 k-points) on 16 vCPUs (AMD EPYC), summing to 2.1 min.", "BoltzTraP2, band interpolation and Boltzmann transport, 3 runs (18 atoms, 8 bands): from 3 s (77 irreducible k-points) to 5 s (216 irreducible k-points) on 4 vCPUs (AMD EPYC), summing to 12 s.", "Together these used 34 vCPU-minutes."]}}